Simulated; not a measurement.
{"formula": "RhZnGa", "space_group": "Pmmm", "property": "optical response and colour of a metal", "method": {"name": "r²SCAN", "program": "dft", "known_error": "In our tests on 21 metals, its reflectance near 633 nm missed the measured one by 4 percentage points in the median, but by 19 to 28 in copper, TiN and AuAl₂, and in an earlier test by 38 in VN."}, "notes": ["The spectrum is that of independent particles, without local fields or spin–orbit coupling. The free electrons' damping isn't calculated, but taken as 0.1 eV. The transitions between bands are smeared by 0.1 eV, and their lifetimes, which would smooth peaks and dips, are left out.", "A reflectance is a flat surface's at normal incidence, and the colour is that of its mirror reflection in daylight. They and ε are means over polarisations. The film is free-standing and has that mean ε, and the sunlight is AM1.5G. The sphere is far smaller than the wavelength, and a value for a range is a mean over photon energy. The dip is the lowest clear local minimum from 390 to 750 nm, and its place is only rough.", "The lowest plasmon is taken as the first energy at which ε₁ rises through zero with an ε₂ under 2, or under 5 if that zero is sharp. The strongest peak of energy loss can lie far higher. Over 8 eV ε₁ often grazes zero, so the plasmon can be many eV wide, and another zero could have counted. Its energy hasn't been tested against measurement."], "structure": {"cell": {"a": 2.798, "b": 4.147, "c": 4.307}, "sites": [["Rh", "1a", 0, 0, 0], ["Zn", "1d", 0.5, 0, 0.5], ["Ga", "1f", 0.5, 0.5, 0]], "relaxed_in": "r²SCAN", "starting_structure": "a calculated one from the Alexandria database"}, "values": {"unscreened_plasma_energy_of_free_electrons_eV": 6.87, "least_unscreened_plasma_energy_over_polarisations_eV": 5.7, "polarisation_of_plasmon_and_onset": "along b", "lowest_plasmon_eV": 14.25, "interband_onset_eV": null, "reflectance_percent": {"450 nm": 32, "550 nm": 50, "633 nm": 61, "650 nm": 62}, "permittivity_at_633_nm": {"ε1": -5.1, "ε2": 6.3}, "dip_in_reflectance": {"wavelength_nm": 400, "reflectance_percent": 27}, "interband_ε2": {"0.5 eV": 26, "0.75 eV": 6.1, "1 eV": 4.2, "1.25 eV": 4.4, "1.5 eV": 5.2, "2 eV": 5.5, "3 eV": 4.9, "5 eV": 9.5}, "plasmonic_quality_−ε1/ε2_at_633_nm": 0.81, "colour_CIELAB": {"L*": 76, "a*": 4, "b*": 22, "C*": 22}, "sunlight_absorbed_by_an_opaque_piece_percent": 36, "daylight_through_a_10_nm_film_percent": 57, "width_of_hyperbolic_range_eV": 0.0, "absorption_of_a_small_sphere_in_water_um2_per_um3": {"400 to 700 nm": 33, "700 to 1350 nm": 7.2}, "mean_interband_ε2_from_800_to_2500_nm": 6.9}, "ground_state": {"method": "r²SCAN", "program": "dft", "energy_above_hull_meV_per_atom": 28, "magnetic_order": "none"}, "notes_on_the_results": {"notes": ["The free electrons' plasma energy is 6.87 eV (5.7 along a, 7.8 along b and 6.9 along c). The plasmon is given for light polarised along b, where the crystal conducts best. That polarisation's ε₁ first rises through zero at 2.90 eV, but with an ε₂ of 4.6 that is too damped to count as a plasmon. With such a loss a zero counts only if its width is under a fifth of its energy, and this one's width is 1.67 eV. The lowest zero that is sharp, or has little loss, is the plasmon at 14.25 eV.", "Up to 8 eV, the mean ε₂ of the transitions between bands has local peaks of 5.8 at 1.8 eV and 9.5 at 5.0 eV. For light polarised along b, the ε₂ of the transitions between bands is already over 1 at 0.3 eV, the lowest energy that is looked at, so no onset is given. A clear window, in which it stays under 1 just above the plasmon, is looked for only where the plasmon lies under 5 eV.", "At 633 nm, by axis, ε is 1.7 + 9.3i along a, −11 + 4.5i along b and −6.4 + 5.3i along c. Depending on the polarisation, it reflects 38% along a, 81% along b and 66% along c, a contrast of 43 points.", "Between 0.5 and 5 eV, a small sphere of it in water absorbs with its most prominent peak at 2.37 eV, where its cross-section for each volume is 46 μm² per μm³ and ε is −3.9 + 3.8i for the polarisation that absorbs most. The sphere's plasmon needs ε₁ near −3.5 and a small ε₂.", "From 4.98 eV to 6.75 eV, ε₁ is negative for one polarisation and positive for another, and that is the widest of several such stretches. But to count as hyperbolic it has to be larger in size than ε₂ in both, and no such range is 0.05 eV wide. Within that stretch it comes nearest at 5.81 eV, where ε is −2.7 + 8.6i along a, −0.57 + 7.9i along b and 2.3 + 7.3i along c."]}, "run_times": {"this_property": ["r²SCAN single point with independent-particle optics (3 atoms, 1,170 k-points, 585-point k-mesh for the optics, 43 bands, k·p interpolation between the k-points): 36 s on 4 vCPUs (AMD EPYC)."]}}